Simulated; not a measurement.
{"material": "amorphous Hf₀.₅Mg₀.₅O₁.₂₉N₀.₁₄ on 3C-SiC", "family": "amorphous insulators on silicon, germanium and other cubic channels", "design": {"channel": "3C-SiC", "host": "Mg", "guest": "Hf", "share": 0.5, "nitrogen": 0.1}, "what": "one cell of amorphous Hf₀.₅Mg₀.₅O₁.₂₉N₀.₁₄", "formula": "Hf23Mg23N6O60", "method": "Quenched from the melt with the learned potential PET-MAD, which also gave the vibrations, and relaxed with its cell in r²SCAN (our DFT code). The gap with vibrations is from one snapshot, so its difference from the gap at rest is noisy. A gap is at Γ. It passes over one filled level for every 20 anions, and up to as many empty ones that are spread over fewer than ten atoms. The optical permittivity is from r²SCAN in VASP.", "check_against_measurements": {"summary": "This method failed its check, against internal photoemission from one group on 12 channels and photoemission from seven groups on silicon. Between channels, a change in the insulator's conduction edge over the channel's valence edge was 0.68 eV off (root mean square), where 0.5 was allowed and predicting no change gives 0.70. A change of insulator was 0.69 eV off for electrons, against 0.64, and 0.87 for holes, against 0.92. Without silica, both were about twice as far off as predicting no change. Against internal photoemission, the conduction edges of insulators other than silica lay 0.5 eV too low on silicon, on average, and 0.5 eV too high on germanium. Barriers for holes were 0.7 eV too high on average, and Al₂O₃'s and HfO₂'s on silicon 0.9 to 2.3 eV too high. Nine of the alloy channels weren't compared, SiGe among them. The channel's gap, which the barrier for electrons subtracts, is unchecked, as are the density, the permittivity and the bonds.", "properties": {}}, "caveats": ["By our own rule, a cell is partly crystallised if its cations' strongest Bragg peak is over half a perfect crystal's. Glassy ones have 0.15 to 0.4 of it, and some lie between.", "The hybrid's gaps of these glasses can miss those of real films by about 2 eV either way. Silica's is 9.9 eV against a measured 8.9 (Afanas'ev and Stesmans, 2000)."], "quench_ps": 14.7, "partly_crystallised": false, "density_g_cm3": 6.887, "optical_permittivity_zz": 3.878, "gap_ev": {"r2scan": 3.846, "hse06": 4.704, "dielectric_dependent_pbe0": 5.504, "dielectric_dependent_pbe0_with_vibrations": 5.299}, "cations": {"Hf": {"anions_around": 6.174, "median_bond_angstrom": 2.107}, "Mg": {"anions_around": 4.739, "median_bond_angstrom": 2.046}}, "largest_force_left_ev_angstrom": 0.043, "structure_from_learned_potential": {"lattice_angstrom": [[11.136, 0.0, 0.0], [0.0, 11.136, 0.0], [0.0, 0.0, 11.136]], "sites_fractional": [["O", 0.9736, 0.4703, 0.4277], ["Hf", 0.8458, 0.0925, 0.523], ["Hf", 0.6702, 0.9894, 0.7716], ["Hf", 0.3134, 0.2656, 0.6665], ["Mg", 0.0798, 0.3194, 0.1126], ["O", 0.9224, 0.3208, 0.2067], ["O", 0.1829, 0.37, 0.5533], ["O", 0.6899, 0.2611, 0.1702], ["Mg", 0.4176, 0.7597, 0.4764], ["N", 0.1011, 0.8593, 0.6808], ["O", 0.2211, 0.6423, 0.1582], ["Mg", 0.218, 0.6649, 0.345], ["Hf", 0.6083, 0.4137, 0.2497], ["O", 0.9589, 0.1158, 0.6777], ["O", 0.8942, 0.7633, 0.8314], ["O", 0.2658, 0.1398, 0.0085], ["O", 0.7281, 0.21, 0.4202], ["O", 0.1057, 0.9761, 0.4201], ["O", 0.6886, 0.4989, 0.1006], ["Hf", 0.4063, 0.9026, 0.2073], ["Mg", 0.0247, 0.8429, 0.5149], ["Mg", 0.9237, 0.9126, 0.9544], ["Hf", 0.0562, 0.6864, 0.0986], ["Hf", 0.3782, 0.3589, 0.4187], ["O", 0.8899, 0.79, 0.0838], ["O", 0.4445, 0.2008, 0.5562], ["Mg", 0.2879, 0.843, 0.6793], ["O", 0.6742, 0.7226, 0.9633], ["O", 0.0449, 0.0446, 0.906], ["Hf", 0.3376, 0.506, 0.1524], ["O", 0.0151, 0.9923, 0.1437], ["Hf", 0.7361, 0.8042, 0.5106], ["O", 0.8669, 0.0386, 0.3358], ["O", 0.3103, 0.2027, 0.3727], ["O", 0.5851, 0.6878, 0.4711], ["O", 0.8345, 0.5152, 0.9103], ["Mg", 0.1146, 0.3659, 0.3775], ["N", 0.911, 0.3694, 0.7046], ["Mg", 0.9294, 0.5388, 0.5952], ["O", 0.0687, 0.5678, 0.7039], ["Hf", 0.2458, 0.5501, 0.6585], ["O", 0.2756, 0.977, 0.8172], ["Hf", 0.0459, 0.0838, 0.296], ["Mg", 0.5672, 0.587, 0.9983], ["Mg", 0.2647, 0.3038, 0.9153], ["O", 0.5561, 0.8134, 0.1792], ["O", 0.0456, 0.7123, 0.2986], ["N", 0.4861, 0.0673, 0.2584], ["Mg", 0.6124, 0.2525, 0.5505], ["Hf", 0.0414, 0.2731, 0.6286], ["O", 0.3469, 0.8952, 0.0334], ["O", 0.8699, 0.9214, 0.5466], ["O", 0.2047, 0.1275, 0.6051], ["O", 0.7736, 0.7566, 0.3169], ["O", 0.3926, 0.44, 0.5907], ["Hf", 0.7479, 0.4097, 0.7819], ["Mg", 0.5044, 0.0244, 0.5587], ["O", 0.2729, 0.6697, 0.5272], ["O", 0.9788, 0.2188, 0.456], ["O", 0.6191, 0.3777, 0.6636], ["O", 0.6041, 0.5359, 0.8334], ["O", 0.3986, 0.5884, 0.0058], ["N", 0.6765, 0.8236, 0.6893], ["O", 0.433, 0.3439, 0.2297], ["Mg", 0.479, 0.4383, 0.7604], ["O", 0.8037, 0.0455, 0.8975], ["O", 0.4036, 0.2332, 0.8168], ["Hf", 0.7325, 0.6884, 0.7924], ["Mg", 0.8631, 0.8975, 0.2188], ["Hf", 0.1714, 0.9827, 0.0362], ["O", 0.7059, 0.1164, 0.64], ["O", 0.7453, 0.4907, 0.3532], ["O", 0.8976, 0.6954, 0.5064], ["O", 0.9784, 0.3201, 0.9708], ["O", 0.7272, 0.0073, 0.1447], ["O", 0.2589, 0.4761, 0.3355], ["Hf", 0.0728, 0.728, 0.8127], ["Mg", 0.3008, 0.7285, 0.9623], ["Hf", 0.1202, 0.0279, 0.7393], ["Mg", 0.6026, 0.6938, 0.2914], ["O", 0.2442, 0.3739, 0.0741], ["O", 0.146, 0.2543, 0.7797], ["O", 0.6479, 0.9636, 0.4461], ["Mg", 0.2667, 0.0425, 0.4596], ["N", 0.1196, 0.8134, 0.9742], ["O", 0.3707, 0.917, 0.5393], ["O", 0.4997, 0.0256, 0.7311], ["O", 0.35, 0.7825, 0.32], ["O", 0.301, 0.4328, 0.7896], ["O", 0.5033, 0.5598, 0.232], ["Hf", 0.3478, 0.1807, 0.184], ["Hf", 0.6631, 0.1358, 0.0211], ["Hf", 0.8975, 0.615, 0.3354], ["Mg", 0.0059, 0.4558, 0.8538], ["O", 0.2432, 0.0182, 0.211], ["O", 0.2696, 0.6926, 0.7801], ["O", 0.1351, 0.2335, 0.2483], ["O", 0.557, 0.3853, 0.4258], ["N", 0.5826, 0.9918, 0.9376], ["O", 0.4878, 0.1815, 0.0383], ["Hf", 0.6633, 0.0779, 0.3023], ["Hf", 0.4189, 0.0646, 0.8955], ["O", 0.7629, 0.566, 0.6575], ["O", 0.9199, 0.5566, 0.1524], ["Hf", 0.8303, 0.3816, 0.0685], ["Mg", 0.9235, 0.1776, 0.8672], ["Mg", 0.8574, 0.3355, 0.3695], ["Mg", 0.6339, 0.5163, 0.5276], ["Mg", 0.8063, 0.6399, 0.0439], ["Mg", 0.6476, 0.8697, 0.0494], ["O", 0.7419, 0.2813, 0.9251], ["O", 0.071, 0.586, 0.9498]]}, "structure_after_r2scan": {"lattice_angstrom": [[11.471, 0.004, 0.079], [0.004, 10.844, 0.147], [0.079, 0.147, 11.066]], "sites_fractional": [["O", 0.9729, 0.475, 0.4296], ["Hf", 0.8399, 0.105, 0.5402], ["Hf", 0.666, 0.9868, 0.777], ["Hf", 0.3081, 0.2674, 0.6651], ["Mg", 0.0793, 0.3315, 0.114], ["O", 0.9122, 0.285, 0.2179], ["O", 0.1793, 0.3776, 0.5527], ["O", 0.6835, 0.2661, 0.1863], ["Mg", 0.4216, 0.763, 0.4677], ["N", 0.0917, 0.8535, 0.6772], ["O", 0.2337, 0.645, 0.1463], ["Mg", 0.2297, 0.6742, 0.3365], ["Hf", 0.6139, 0.4255, 0.2567], ["O", 0.9581, 0.114, 0.6878], ["O", 0.9048, 0.7367, 0.8322], ["O", 0.2642, 0.1285, 0.0015], ["O", 0.726, 0.2191, 0.433], ["O", 0.0859, 0.9911, 0.4161], ["O", 0.7041, 0.4997, 0.1075], ["Hf", 0.4217, 0.9063, 0.1827], ["Mg", 0.0091, 0.8534, 0.5173], ["Mg", 0.9337, 0.8838, 0.9431], ["Hf", 0.0647, 0.6708, 0.0996], ["Hf", 0.3857, 0.3576, 0.4162], ["O", 0.9041, 0.7791, 0.0939], ["O", 0.4419, 0.2037, 0.5527], ["Mg", 0.273, 0.8319, 0.6561], ["O", 0.6938, 0.7297, 0.9665], ["O", 0.0451, 0.0352, 0.9105], ["Hf", 0.3499, 0.5064, 0.1479], ["O", 0.0209, 0.0035, 0.1575], ["Hf", 0.7308, 0.8105, 0.5113], ["O", 0.8515, 0.044, 0.3453], ["O", 0.3178, 0.199, 0.3647], ["O", 0.5855, 0.6928, 0.4683], ["O", 0.8377, 0.4983, 0.9137], ["Mg", 0.1221, 0.3896, 0.3817], ["N", 0.9023, 0.365, 0.7056], ["Mg", 0.9267, 0.5417, 0.5988], ["O", 0.0706, 0.5571, 0.7008], ["Hf", 0.2447, 0.5446, 0.6525], ["O", 0.2707, 0.9575, 0.7953], ["Hf", 0.0169, 0.1135, 0.3022], ["Mg", 0.576, 0.603, 0.0156], ["Mg", 0.2859, 0.2986, 0.922], ["O", 0.57, 0.8207, 0.1562], ["O", 0.0568, 0.7005, 0.2945], ["N", 0.5043, 0.0838, 0.21], ["Mg", 0.6056, 0.2567, 0.5609], ["Hf", 0.0393, 0.2777, 0.6356], ["O", 0.3467, 0.8897, 0.0177], ["O", 0.8577, 0.9293, 0.5547], ["O", 0.197, 0.1299, 0.6037], ["O", 0.7753, 0.7658, 0.316], ["O", 0.3866, 0.4423, 0.5845], ["Hf", 0.7453, 0.3992, 0.7894], ["Mg", 0.4862, 0.0225, 0.5552], ["O", 0.2753, 0.678, 0.5262], ["O", 0.9688, 0.2235, 0.4663], ["O", 0.6107, 0.3834, 0.6749], ["O", 0.6141, 0.5393, 0.8464], ["O", 0.4089, 0.5835, 0.9941], ["N", 0.678, 0.8199, 0.6908], ["O", 0.4422, 0.3529, 0.2352], ["Mg", 0.4818, 0.4577, 0.7714], ["O", 0.8055, 0.9911, 0.8919], ["O", 0.3903, 0.2058, 0.8051], ["Hf", 0.7385, 0.6833, 0.7954], ["Mg", 0.8667, 0.9067, 0.2146], ["Hf", 0.1648, 0.9789, 0.0471], ["O", 0.7044, 0.1282, 0.6601], ["O", 0.7495, 0.4974, 0.36], ["O", 0.8965, 0.7024, 0.5031], ["O", 0.972, 0.3002, 0.9812], ["O", 0.7363, 0.0186, 0.148], ["O", 0.2706, 0.4855, 0.3347], ["Hf", 0.0789, 0.7134, 0.8106], ["Mg", 0.2982, 0.7206, 0.9579], ["Hf", 0.1166, 0.022, 0.7398], ["Mg", 0.607, 0.7103, 0.2859], ["O", 0.2518, 0.3658, 0.0849], ["O", 0.144, 0.2676, 0.7813], ["O", 0.6318, 0.9686, 0.447], ["Mg", 0.2485, 0.0447, 0.4451], ["N", 0.1193, 0.806, 0.9739], ["O", 0.3567, 0.9207, 0.5214], ["O", 0.4956, 0.9936, 0.7263], ["O", 0.3729, 0.7797, 0.304], ["O", 0.3116, 0.4291, 0.789], ["O", 0.5162, 0.5727, 0.213], ["Hf", 0.3437, 0.1898, 0.1777], ["Hf", 0.6023, 0.1596, 0.0469], ["Hf", 0.9, 0.6228, 0.3343], ["Mg", 0.0032, 0.4363, 0.8564], ["O", 0.265, 0.015, 0.2086], ["O", 0.2649, 0.6853, 0.7762], ["O", 0.1292, 0.2515, 0.2622], ["O", 0.5572, 0.3963, 0.4315], ["N", 0.5726, 0.0132, 0.9432], ["O", 0.4583, 0.2478, 0.0235], ["Hf", 0.6742, 0.0884, 0.302], ["Hf", 0.4046, 0.0363, 0.8781], ["O", 0.7629, 0.5634, 0.6568], ["O", 0.9323, 0.535, 0.1571], ["Hf", 0.8276, 0.3615, 0.0766], ["Mg", 0.9073, 0.1487, 0.8846], ["Mg", 0.8571, 0.3439, 0.3786], ["Mg", 0.6404, 0.5214, 0.5305], ["Mg", 0.82, 0.63, 0.042], ["Mg", 0.6777, 0.8923, 0.0371], ["O", 0.7372, 0.2643, 0.9387], ["O", 0.0775, 0.5644, 0.9531]]}, "run_times": ["r²SCAN and HSE06 on the channel's crystal in our DFT code (8 atoms): 9 s on 16 vCPUs (AMD EPYC).", "melt, quench and vibrations of the glass with PET-MAD, 6 runs (112 atoms): 1,973 to 2,738 s each on 4 vCPUs (AMD EPYC).", "r²SCAN relaxation of the glass in our DFT code, 6 runs (112 atoms): 167 to 360 s each on 16 vCPUs (AMD EPYC, Intel Xeon).", "levels of the glass in our DFT code, once with HSE06 and twice with dielectric-dependent PBE0, 6 runs (112 atoms): 385 to 897 s each on 16 vCPUs (AMD EPYC, Intel Xeon).", "melt and quench of the insulator on the channel with PET-MAD, 10 runs (241 atoms): 989 to 1,797 s each on 16 vCPUs (AMD EPYC, Intel Xeon).", "r²SCAN relaxation of the stack in our DFT code, 10 runs (241 atoms): 132 to 267 s each on 16 vCPUs (AMD EPYC, Intel Xeon)."]}